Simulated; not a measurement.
{"formula": "ZrRh3", "space_group": "Pm-3m", "property": "relaxed structure and ground state", "method": {"name": "PBE0", "program": "dft", "in_general": "The crystal is relaxed with density functional theory in a plane-wave PAW code, using PBE0, a hybrid functional with a quarter of exact exchange, with spin. DFT starts from a learned potential's guess (PET-MAD or PET-OMat) where that lies near the starting structure, and from the starting structure too where the guess goes far. A few collinear magnetic orders are tried wherever a moment survives, and the relaxation keeps the starting symmetry unless such an order lowers it. All this is at 0 K, for perfectly ordered crystals, without zero-point energy, spin–orbit coupling, a Hubbard U or long-range dispersion forces. Here r²SCAN relaxes each crystal first and searches its magnetic orders. PBE0 then relaxes it again on a coarser k-mesh, and its energy is corrected to the usual mesh by the change that r²SCAN shows between the two. In HSE06, where we tested it, that leaves an error of about 2 meV per atom in an insulator, and up to 20 in a metal. Where both functionals give a crystal no moments and a gap of over 0.15 eV, and r²SCAN shows that the coarser mesh displaces its structure, that is corrected in the same way."}, "notes": ["PBE0 began from r²SCAN's result, and ran on a coarser k-mesh. Its energy is corrected to the usual mesh by the change that r²SCAN shows between the two, which in a metal leaves it uncertain by 5 to 20 meV per atom."], "values": {"volume_Å3_per_atom": 14.96, "density_g_per_cm3": 11.1, "formation_energy_eV_per_atom": -0.916, "band_gap_eV": 0.0, "magnetic_order": "none"}, "structure": {"cell": {"a": 3.911}, "sites": [["Zr", "1a", 0, 0, 0], ["Rh", "3c", 0, 0.5, 0.5]], "relaxed_in": "PBE0", "starting_structure": "a measured one from the Crystallography Open Database", "before_relaxation": {"space_group": "Pm-3m", "cell": {"a": 3.92}, "sites": [["Zr", "1a", 0, 0, 0], ["Rh", "3c", 0, 0.5, 0.5]]}}, "measured": ["Measured at an unlisted temperature: a = 3.920 Å (Institute of Physics Conference Series 37, 85, 1978; COD 1539035). The relaxed volume is 0.7% smaller."], "notes_on_the_results": {"notes": ["Relaxed ZrRh₃: space group Pm-3m, 4 atoms in the primitive cell, 14.96 Å³ per atom, 11.10 g/cm³", "Neighbours: Zr has 12 Rh at 2.77 Å [cuboctahedron]. Rh has 4 Zr at 2.77 Å and 8 Rh at 2.77 Å [cuboctahedron]. The shortest Zr–Zr distance is 3.91 Å.", "Formation energy: −0.916 eV per atom, from hcp Zr (space group P6_3/mmc) and fcc Rh (space group Fm-3m).", "Magnetism: no moments. No lower state with moments came from a search in r²SCAN, or from a start with high spins in PBE0.", "r²SCAN had relaxed the crystal to 15.17 Å³ per atom.", "Band gap (PBE0): none, so it is a metal."]}, "run_times": {"this_calculation": ["r²SCAN single point, 13 runs: from 3 s (4 atoms, 500 k-points, spin-polarised, light settings) to 10 s (8 atoms, 432 k-points, spin-polarised, light settings) on 4 vCPUs, summing to 69 s.", "r²SCAN relaxation, 2 runs (4 atoms, 4 steps): 4 s (686 k-points) and 9 s (3,456 k-points) on 4 vCPUs (AMD EPYC).", "PBE0 single point, 3 runs (4 atoms, 500 k-points): from 42 s to 1.9 min (spin-polarised) on 16 vCPUs, summing to 3.8 min.", "PBE0 relaxation (4 atoms, 500 k-points, 5 steps): 2.0 min on 16 vCPUs (Intel Xeon).", "Together these used 99 vCPU-minutes."]}}